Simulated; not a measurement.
{"formula": "Ba3PtSe2", "space_group": "Immm", "property": "lattice thermal conductivity", "of": {"temperature_K": 600}, "method": {"name": "the phonons' Boltzmann equation with three-phonon, four-phonon and isotope scattering, and wave-like tunnelling between branches, on forces from r²SCAN+rVV10", "program": "The DFT code, phono3py 4.13 and FourPhonon 1.3, with our own scripts for the force constants", "known_error": "In our test of r²SCAN near 300 K on 44 crystals that are bonded in three dimensions, it lay typically 13% above single crystals' measured values and 50% above polycrystals', and one in ten was off by a factor of 2."}, "notes": ["The crystal is taken as perfectly ordered, and any mixing of its elements on one kind of site, as in a solid solution, would usually lower the conductivity, and greatly if their masses differ widely.", "The conductivity is a mean over directions, for the perfect lattice as it is at 0 K, whether or not that survives to this temperature.", "The force constants were fitted to the forces in 156 randomly displaced supercells, with Born charges found by perturbation theory with r²SCAN.", "The strongest bonds set the cubic forces' share, which says little of a loosely held atom.", "The carriers' medians are weighted by the heat that each mode carries, and that of the free path needn't be the product of the other two. These medians follow whichever modes still carry the heat, so more scattering can raise them.", "Branches are counted from the lowest at each wavevector.", "The phonons' mesh has 2,210 wavevectors, and a listed mode's share of the heat is that of all its equivalent wavevectors together. The modes nearest Γ also stand for the longer waves that the mesh misses, so their shares, and those of the lowest frequencies, depend on the mesh. The four-phonon rates are sampled at random, so the lifetime and share of a mode that is scattered mostly that way can be far off.", "Tunnelling between branches is in the conductivity, and is left out of the shares of the heat and of the medians.", "An element's sites are numbered in the order in which the structure lists them.", "Wavevectors q are in the reciprocal axes of the conventional cell.", "The values leave out spin–orbit coupling.", "The remaining notes are on the crystal's structure and ground state.", "The gap in r²SCAN+rVV10 is typically 20 to 30% too narrow, by our tests.", "With spin–orbit coupling a gap in r²SCAN+rVV10 is usually too narrow, so it needn't be nearer the real one than the gap without."], "values": {"conductivity_W_per_m_K": 1.7, "conductivity_by_axis_W_per_m_K": {"a": 1.6, "b": 2.0, "c": 1.6}, "isotopically_pure_conductivity_W_per_m_K": 1.7, "conductivity_in_100_nm_grains_W_per_m_K": 1.4, "conductivity_by_axis_within_one_100_nm_grain_W_per_m_K": {"a": 1.3, "b": 1.6, "c": 1.2}, "frequency_below_which_heat_is_carried_in_100_nm_grains_cm-1": {"50%": 45, "90%": 96}, "percent_of_heat_by_the_lowest_three_branches_in_100_nm_grains": 59, "lattice_thermal_diffusivity_mm2_per_s": 1.5, "isochoric_heat_capacity_MJ_per_m3_K": 1.19, "heat_carriers": {"median_free_path_nm": 13, "median_speed_km_per_s": 1.5, "median_lifetime_ps": 8.2, "percent_of_heat_capacity_that_carries_half_the_heat": 3.6}, "frequency_below_which_heat_is_carried_cm-1": {"50%": 39, "90%": 93}, "percent_of_heat_by_frequency_cm-1": {"0 to 20": 22, "20 to 40": 30, "40 to 60": 22, "60 to 80": 9, "80 to 100": 10, "100 to 120": 3, "over 120": 3}, "percent_of_heat_by_branch": {"1": 32, "2": 21, "3": 14, "4": 7, "5": 4, "6": 3, "7 to 18": 21}, "modes_that_carry_the_most_heat": [{"branch": 1, "at": "q = (1/17, 1/13, 1/5)", "equivalent_wavevectors": 8, "frequency_cm-1": 12, "speed_km_per_s": 1.6, "lifetime_ps": 100, "percent_of_heat": 1.6}, {"branch": 1, "at": "q = (0, 1/13, 0)", "equivalent_wavevectors": 2, "frequency_cm-1": 6, "speed_km_per_s": 1.5, "lifetime_ps": 330, "percent_of_heat": 1.4}, {"branch": 1, "at": "q = (1/17, 0, 0)", "equivalent_wavevectors": 2, "frequency_cm-1": 7, "speed_km_per_s": 1.6, "lifetime_ps": 280, "percent_of_heat": 1.4}, {"branch": 3, "at": "q = (0, 1/13, 1/5)", "equivalent_wavevectors": 4, "frequency_cm-1": 19, "speed_km_per_s": 3.1, "lifetime_ps": 38, "percent_of_heat": 1.3}, {"branch": 3, "at": "q = (1/17, 1/13, 0)", "equivalent_wavevectors": 4, "frequency_cm-1": 18, "speed_km_per_s": 3.2, "lifetime_ps": 37, "percent_of_heat": 1.3}, {"branch": 1, "at": "q = (0, 0, 1/5)", "equivalent_wavevectors": 2, "frequency_cm-1": 7, "speed_km_per_s": 1.6, "lifetime_ps": 220, "percent_of_heat": 1.2}, {"branch": 2, "at": "q = (0, 1/13, 0)", "equivalent_wavevectors": 2, "frequency_cm-1": 6, "speed_km_per_s": 1.6, "lifetime_ps": 270, "percent_of_heat": 1.2}, {"branch": 1, "at": "q = (1/17, 0, 1/5)", "equivalent_wavevectors": 4, "frequency_cm-1": 10, "speed_km_per_s": 1.6, "lifetime_ps": 130, "percent_of_heat": 1.1}], "heat_capacity_weighted_anharmonic_linewidth_percent_of_frequency": 3.4, "that_linewidth_without_four_phonon_scattering_percent": 1.5, "cubic_forces_at_classical_thermal_displacements_percent_of_harmonic": 28, "four_phonon_percent_of_heat_carrying_phonons_scattering": 19, "tunnelling_percent_of_conductivity": 8}, "structure": {"cell": {"a": 4.607, "b": 6.529, "c": 13.842}, "sites": [["Ba", "2a", 0, 0, 0], ["Ba", "4i", 0, 0, 0.3384], ["Pt", "2d", 0.5, 0, 0.5], ["Se", "4j", 0.5, 0, 0.1685]], "relaxed_in": "r²SCAN+rVV10", "starting_structure": "a calculated one from the Alexandria database"}, "ground_state": {"method": "r²SCAN+rVV10", "program": "dft", "energy_above_hull_meV_per_atom": 68, "magnetic_order": "none"}, "notes_on_the_results": {"notes": ["The conductivity would be 32% higher without four-phonon scattering, and unchanged in the relaxation-time approximation.", "Our own correction for the longest sound waves, which phono3py's mesh samples poorly, gives 6% of the conductivity.", "The grains' walls are taken to scatter every phonon. The conductivity in grains includes 0.13 W/(m K) of tunnelling, which was calculated again with the walls' scattering added to the modes' widths. The values by axis within one grain include tunnelling.", "Tunnelling isn't calculated again for the mean values without four-phonon scattering and with one isotope of each element, but is held at 0.13 W/(m K).", "By the fitted force constants, the lowest optical mode at Γ is 58 cm⁻¹, moving the atoms mostly along b, with 63% of its kinetic energy on Pt, 25% on Ba (23% on Ba2) and 12% on Se; and the lowest mode of the waves that double the cell, at the zone-boundary point q = (0, 0, 1), is 33 cm⁻¹, moving the atoms mostly along b, with 53% of its kinetic energy on Pt and 41% on Ba (30% on Ba1 and 11% on Ba2). Under 40 cm⁻¹ the fit can be off by tens of cm⁻¹, and can hide a weak instability. A mode can be low because its atoms are heavy, so these shares needn't show which atom is held most loosely.", "A separate calculation of its harmonic spectrum, by frozen waves, found no imaginary mode at its own wavevectors."]}, "run_times": {"this_property": ["Drawing of randomly displaced supercells: 1 s on 4 vCPUs (AMD EPYC).", "r²SCAN+rVV10 single point, 64 runs: from 5 s (30 atoms, 6 k-points) to 32 s (18 atoms, 18 k-points) on 16 vCPUs, summing to 12 min.", "r²SCAN+rVV10 single point, 96 runs: from 15 s (18 atoms, 8 k-points) to 44 s (18 atoms, 16 k-points) on 4 vCPUs (Intel Xeon), summing to 44 min.", "r²SCAN DFPT permittivity and Born charges with their ground state (6 atoms, 64 k-points, 432-point k-mesh for the density and further k-points of its own for the field's response): 2.2 min on 4 vCPUs (AMD EPYC).", "phono3py and FourPhonon, phonon Boltzmann transport with three-phonon scattering and randomly sampled four-phonon processes, after a fit of force constants to given forces (6 atoms, 2,210 three-phonon q-points): 7.9 min on 16 vCPUs (AMD EPYC).", "Together these used 8.3 vCPU-hours."]}}